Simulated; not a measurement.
{"formula": "K2S", "space_group": "Fm-3m", "property": "relaxed structure and ground state", "method": {"name": "PBE", "program": "dft", "in_general": "The crystal is relaxed with density functional theory in a plane-wave PAW code, using PBE, a GGA functional, with spin. DFT starts from a learned potential's guess (PET-MAD or PET-OMat) where that lies near the starting structure, and from the starting structure too where the guess goes far. A few collinear magnetic orders are tried wherever a moment survives, and the relaxation keeps the starting symmetry unless such an order lowers it. All this is at 0 K, for perfectly ordered crystals, without zero-point energy, spin–orbit coupling, a Hubbard U or long-range dispersion forces."}, "structure": {"cell": {"a": 7.461}, "sites": [["K", "8c", 0.25, 0.25, 0.25], ["S", "4a", 0, 0, 0]], "relaxed_in": "PBE", "starting_structure": "a measured one from the Crystallography Open Database", "before_relaxation": {"space_group": "Fm-3m", "cell": {"a": 7.391}, "sites": [["K", "8c", 0.25, 0.25, 0.25], ["S", "4a", 0, 0, 0]]}}, "values": {"volume_Å3_per_atom": 34.61, "density_g_per_cm3": 1.76, "formation_energy_eV_per_atom": -1.078, "band_gap_eV": 2.32, "least_direct_gap_eV": 2.5, "magnetic_order": "none"}, "measured": ["Measured at an unlisted temperature: a = 7.391 Å (Zintl et al., Zeitschrift für Elektrochemie und angewandte physikalische Chemie 40, 588, 1934; COD 1011375). Cells that old were often given in kX units, and so may be 0.2% too short. The relaxed volume is 2.9% larger."], "notes_on_the_results": {"notes": ["Relaxed K₂S: space group Fm-3m, 3 atoms in the primitive cell, 34.61 Å³ per atom, 1.76 g/cm³", "Neighbours: K has 4 S at 3.23 Å [KS₄ tetrahedron]. S has 8 K at 3.23 Å [SK₈ cube]. The shortest K–K distance is 3.73 Å.", "Formation energy: −1.078 eV per atom, from bcc K (space group Im-3m) and orthorhombic S₈ (space group Fddd).", "Magnetism: no moments survive from a start with parallel spins.", "Band gap (PBE): 2.32 eV, indirect, from X to Γ. The least direct gap is 2.50 eV, at Γ."]}, "run_times": {"this_calculation": ["PBE single point, 2 runs (3 atoms): 1 s (5×5×5 k-mesh, spin-polarised) and 1 s (7×7×7 k-mesh) on 4 vCPUs.", "PBE relaxation (3 atoms, 5×5×5 k-mesh, 4 steps): 4 s on 4 vCPUs (AMD EPYC).", "PBE single point with band energies, 2 runs (3 atoms, 5×5×5 k-mesh): 1 s (bands at 30 k-points) and 1 s (bands at 5 k-points) on 4 vCPUs (AMD EPYC).", "Together these used 32 vCPU-seconds."]}}